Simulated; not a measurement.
{"formula": "Sr2NiPt4Si3", "space_group": "P-4m2", "property": "electric field gradients and quadrupole couplings", "method": {"name": "r²SCAN", "program": "our DFT code", "known_error": "These runs use our DFT code's usual PAW data, as the ground state did."}, "notes": ["The gradients are for atoms at rest. Vzz is the tensor's principal value of largest size. A coupling is the size of eQVzz/h, for the isotope's tabulated quadrupole moment Q (Stone, IAEA, INDC(NDS)-0833, 2021). A site's number counts its element's sites in the structure's order.", "Spin–orbit coupling is left out, which can move the gradients at and beside Pt. In our tests it moved some heavy elements' by next to nothing, and Bi's in Bi₂Se₃ by over half.", "The remaining notes are on the crystal's structure and ground state.", "r²SCAN can give a metal moments that are too large, or that the real one lacks, and can choose the wrong order."], "caution": "Some of these results are doubtful; see the notes after them.", "values": {"sites": {"Sr": {"Vzz_1e21_V_per_m2": 1.53, "asymmetry": 0.44, "isotope": "87Sr", "quadrupole_coupling_size_MHz": 11.3, "highest_NQR_line_MHz": 1.85}, "Ni": {"Vzz_1e21_V_per_m2": -3.24, "asymmetry": 0.5, "isotope": "61Ni", "quadrupole_coupling_size_MHz": 12.7, "highest_NQR_line_MHz": 6.59}, "Pt1": {"Vzz_1e21_V_per_m2": 8.74, "asymmetry": 0.03, "Vzz_axis": "along c"}, "Pt2": {"Vzz_1e21_V_per_m2": 11.3, "asymmetry": 0.0, "Vzz_axis": "along c"}, "Pt3": {"Vzz_1e21_V_per_m2": 15.0, "asymmetry": 0.1, "Vzz_axis": "at right angles to c"}, "Si1": {"Vzz_1e21_V_per_m2": -1.75, "asymmetry": 0.05}, "Si2": {"Vzz_1e21_V_per_m2": -1.53, "asymmetry": 0.22}}}, "structure": {"cell": {"a": 4.293, "c": 9.868}, "sites": [["Sr", "2g", 0, 0.5, 0.2428], ["Ni", "1a", 0, 0, 0], ["Pt", "1c", 0.5, 0.5, 0.5], ["Pt", "1d", 0, 0, 0.5], ["Pt", "2g", 0, 0.5, 0.8712], ["Si", "1b", 0.5, 0.5, 0], ["Si", "2g", 0, 0.5, 0.6261]], "relaxed_in": "r²SCAN", "starting_structure": "a calculated one from the Alexandria database"}, "ground_state": {"method": "r²SCAN", "program": "our DFT code", "energy_above_hull_meV_per_atom": 103, "magnetic_order": "antiferromagnetic"}, "notes_on_the_results": {"notes": ["At Pt1, a coarser mesh of k-points changes the gradient by 8%.", "At Pt2, a coarser mesh of k-points changes the gradient by 6%.", "By Löwdin's projections in our DFT code, Pt1's d orbitals hold 8.99 electrons, and dxy + dx²−y² − (dxz + dyz)/2 − dz² is −0.07, with z along the axis of Vzz; Pt2's d orbitals hold 9.01 electrons, and dxy + dx²−y² − (dxz + dyz)/2 − dz² is −0.06, with z along the axis of Vzz; Pt3's d orbitals hold 9.02 electrons, and dxy + dx²−y² − (dxz + dyz)/2 − dz² is −0.12, with z along the axis of Vzz. These counts move charge from anions to cations, so they compare only between sites with like neighbours, and to about 0.03 electron. A positive imbalance makes Vzz more positive, but uneven p orbitals, which aren't counted, often outweigh it.", "The gradient at Pt1, Pt2 and Pt3 is what is left of large parts that cancel.", "The gradient at Ni is less sure than the known error says. In our repeats of gradients over 0.3 × 10²¹ V/m² that passed our other checks, our DFT code's and VASP's sizes differed by over a quarter at 17 of 48 sites of Ni, against 4% of the sites of most other elements.", "At Sr, Ni, Si1 and Si2, a coarser mesh of k-points may change the gradient by up to a quarter, or by 0.04 × 10²¹ V/m² where it is small.", "We haven't compared a gradient at Pt1, Pt2 and Pt3 with measurement, so the known error doesn't cover it.", "The gradients are those of the magnetic state, whose order, uneven filling of the orbitals or slight distortion can give a site a gradient or an asymmetry that the structure's symmetry forbids. Where it makes a site's atoms differ, the largest is given. Vzz runs from +13.7 to +15.0 at Pt3 and from −1.53 to −1.36 at Si2. An NQR line leaves out the hyperfine field of that order, which would split it.", "The remaining notes are on the crystal's structure and ground state.", "In its magnetic order, a distortion shifts atoms by up to 0.03 Å, which is averaged out in the structure that is given."]}, "run_times": {"this_property": ["Our DFT code, r²SCAN single point with electric field gradients (20 atoms, 512 k-points, spin-polarised): 5.2 min on 16 vCPUs (Intel Xeon).", "Our DFT code, r²SCAN single point with electric field gradients on a coarser k-mesh as a check (20 atoms, 280 k-points, spin-polarised): 2.3 min on 16 vCPUs (Intel Xeon).", "Our DFT code, r²SCAN single point, 2 runs (20 atoms, 256 k-points, spin-polarised): 2.6 to 3.0 min each on 16 vCPUs (Intel Xeon).", "Together these used 3.5 vCPU-hours."]}}